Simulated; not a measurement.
{"fragment": "NbBr2", "formula": "NbBr2", "face": "NbSi₂(10-12)", "about": "Part of a network of reactions for the thermal atomic layer deposition of NbSi2 on itself. The slab was cut from the crystal at rev-vdW-DF2's lattice (a = 4.810, c = 6.607 Å), and is 7.6 Å thick, with its lowest 52% of atoms held and Si outermost. In rev-vdW-DF2 it had the lowest surface energy, by only 1 to 3%, of 24 endings of 6 low-index faces that aren't polar, each in its smallest cell, at chemical potentials midway between those of the film's equilibria with its two neighbouring solids. In rev-vdW-DF2's tests of this slab with Cl, CO and an adatom, a finer k-mesh than the energies' moved an energy of adsorption by up to 0.006 eV (0.5%), a wider cell (where the site was the same) by 0.01 eV (1.0%), and more held layers by 0.03 eV (2.5%), where the percentages are of those energies' mean size.", "method": "Plane-wave PAW DFT. rev-vdW-DF2 made the structures and vibrations, from starts that learned potentials proposed, and r²SCAN+rVV10, optB88-vdW and RPBE are single points on those structures. optB88-vdW is close kin to rev-vdW-DF2, so their agreement shows little, and RPBE has no dispersion, so it binds large fragments too weakly. A star marks what is adsorbed. Each fragment is alone in its cell on a clean face, where a film that grows is crowded and rough. Energies are electronic, with no zero-point energy unless they say so. The slab is Nb27Si60, with its lowest 45 atoms held, in a cell of 1.53 nm² by 25 Å, with a dipole correction. Its k-mesh is 2×2 shifted for structures and 3×3 shifted for energies, which are extrapolated from a Gaussian smearing of 0.2 eV. Each energy had a search for lower electronic states. rev-vdW-DF2's also tested for a magnet, and the other methods have spin only where it found one. Free molecules and solids were relaxed in rev-vdW-DF2 too, in cells and meshes of their own, and each method has one cutoff for them and the slab. Atoms count as bonded within 1.22 times the sum of their covalent radii plus 0.1 Å, and hollows of different stacking aren't told apart. Wavenumbers are with the slab held still, so by the reduced mass the stretch of a bond to one of its atoms is too low, by up to about half where that atom is much the lighter.", "search": "The learned potential PET-MAD relaxed 112 starts, which were made by docking it at random sites. It then tried 64 changes to the lowest. Another learned potential relaxed 144 more starts. DFT relaxed 5 of the proposed structures.", "known_errors": ["Against 9 binding energies of H, O and small molecules on Ru, Rh and Ir, derived from measurements, the mean absolute error was 0.33 eV (29% of the mean size) in rev-vdW-DF2, 0.49 (43%) in r²SCAN+rVV10, 0.33 (29%) in optB88-vdW and 0.29 (25%) in RPBE. In rev-vdW-DF2, all of them were too strong. RPBE's error is mostly that of NH₃ and two alkanes, which it binds too weakly or not at all. In rev-vdW-DF2, 7 differences between them of over 0.2 eV (0.61 on average) were 25% off, and 100% had the right sign. So rev-vdW-DF2 missed our pass mark (0.2 eV and 25%, with differences under 50% off and 85% right in sign). Trends between faces are barely tested. No measured case had a halogen, a precursor or a large ligand, or was on Mo or a compound.", "In all 26 whole reactions that were checked against tabulated enthalpies (of metal halides, carbonyls and RuO₄), all four methods put the way from the gaseous precursor to the film too far uphill, by a mean 1.6 to 1.9 eV a molecule (47% to 57% of the mean size). Their spread doesn't show this error, and how it's shared among the steps is unknown.", "A random 75 early fragments were searched again, about three times as hard and from another seed. In rev-vdW-DF2 that found a state over 0.1 eV lower (3% of a mean formation energy) in 6 of them, by at most 0.8 eV. The larger ones among them had had about 50 to 65 starts on PET-MAD, where later ones have 112."], "first_starts_that_became_something_else_on_PET-MAD": {"NbBr* + Br*": 11}, "formation_energy_eV": {"reaction": "Nb(solid) + 2 HBr(g) → NbBr2* + H2(g)", "rev-vdW-DF2": -3.57, "r²SCAN+rVV10": -3.79, "optB88-vdW": -3.63, "RPBE": -2.56, "range": "1.23 eV, 36% of their mean size (0.22 eV without RPBE)", "signs": "agree"}, "in_rev-vdW-DF2": {"bonded": "Nb to 3 Nb and 3 Si; Br to 1 Nb; Br to 2 Nb", "bonds_to_the_slab_Å": {"Nb1–Si(s)": [2.5, 2.54, 2.61], "Nb1–Nb(s)": [2.81, 3.01, 3.11], "Br2–Nb(s)": [2.82], "Br3–Nb(s)": [2.77, 2.84]}, "own_bonds_Å": {"Nb1–Br2": 2.65, "Nb1–Br3": 2.68}, "bader_charge_e": -0.22, "bader_charges_e": {"Nb1": 0.89, "Br2": -0.55, "Br3": -0.56}, "work_function_eV": {"clean": 4.98, "with_it": 4.81}, "d_band_centre_of_the_bonded_atoms_when_clean_eV": 0.61, "largest_move_of_a_slab_atom_Å": 1.58, "wavenumbers_cm-1": "65 77 98 111 118 132 177 205 230", "poses_and_their_eV_above_it_on_the_structures_mesh": [["Nb to 3 Nb and 3 Si; Br to 1 Nb; Br to 2 Nb", 0.0], ["Nb to 2 Nb and 5 Si; Br to 1 Nb", 0.1], ["Nb to 2 Nb and 5 Si; Br to 1 Nb", 0.15], ["Nb to 3 Nb and 3 Si; Br to 2 Nb", 0.19]], "structure_Å": "Nb1 0.00 0.00 0.39; Br2 2.00 -0.43 2.08; Br3 -0.21 2.62 0.93; Si(s) 0.49 -0.61 -2.02; Nb(s) 1.36 1.86 -1.21; Nb(s) -1.92 -1.81 -1.25; Nb(s) 2.66 -1.01 -0.60; Si(s) -2.56 0.34 -0.03; Si(s) 0.25 -2.47 0.10; Nb(s) -1.68 2.94 -1.48"}, "notes_on_the_results": {"doubts": ["It moves an atom of the slab by 1.58 Å, so it doesn't simply lie on the face as that was cut."]}, "run_times": ["a search for a fragment's poses with the learned potential PET-MAD (90 atoms): 429 s on 16 vCPUs (AMD EPYC).", "relaxations with a learned potential, and not DFT (90 atoms): 7 s on one shared H100.", "rev-vdW-DF2 relaxation of a slab, 6 runs (87 to 90 atoms): 33 to 554 s each on 16 vCPUs (AMD EPYC, Intel Xeon).", "rev-vdW-DF2 single point on a slab, with a search for lower electronic states, 3 runs (87 to 90 atoms): 16 to 175 s each on 16 vCPUs (AMD EPYC).", "r²SCAN+rVV10 single point on a slab, with a search for lower electronic states, 2 runs (87 to 90 atoms): 89 to 327 s each on 16 vCPUs (AMD EPYC, Intel Xeon).", "optB88-vdW single point on a slab, with a search for lower electronic states, 2 runs (87 to 90 atoms): 48 to 133 s each on 16 vCPUs (AMD EPYC, Intel Xeon).", "RPBE single point on a slab, with a search for lower electronic states, 2 runs (87 to 90 atoms): 24 to 36 s each on 16 vCPUs (AMD EPYC).", "rev-vdW-DF2 force constants of an adsorbate by finite differences in the DFT code (90 atoms): 220 s on 16 vCPUs (AMD EPYC)."]}